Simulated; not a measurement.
{"formula": "Mg2HgSe3", "space_group": "Cc", "property": "Seebeck coefficient against doping and temperature", "of": {"carriers": "electrons"}, "method": {"name": "Boltzmann equation at a constant relaxation time, on r²SCAN's bands with spin–orbit coupling and without rVV10", "program": "The DFT code and BoltzTraP2 26.3.1"}, "notes": ["BoltzTraP2 interpolated the bands from 193 k-points that symmetry leaves distinct, and misses further points near the edges by about 1 meV.", "Each mass is that of one parabolic band with as many electrons and the same conductivity or Seebeck coefficient.", "The values without an axis are for grains of all orientations side by side. In so low a symmetry the axes are the conductivity's principal ones, which are found anew at each doping and temperature.", "While one sign of carrier conducts, the coefficient depends on how the relaxation time changes with energy, and not on its length. The second set of values has scattering in proportion to the density of states, which in doped crystals missed measurements by more, nearly always falling short, and sometimes had the wrong sign.", "The highest power factor is sought among the dopings of 10¹⁷ to 10²¹ per cm³ that give the coefficient the carriers' own sign, and leave the Fermi level within 0.5 eV of the gap.", "Doping only moves the Fermi level in the static crystal's bands, which is crude at 10²¹ per cm³. Phonon drag and polarons are left out, and whether the crystal can be so doped or so heated isn't calculated.", "The remaining notes are on the crystal's structure and ground state.", "The gap in r²SCAN+rVV10 is typically 20 to 30% too narrow, by our tests."], "caution": "Some of these results are doubtful; see the notes after them.", "values": {"net_doping_per_cm3": [1e+18, 1e+19, 1e+20, 1e+21], "seebeck_coefficient_microvolt_per_K": {"300 K": [-280, -112, -30, null], "600 K": [-372, -186, -60, null], "900 K": [-428, -237, -89, null]}, "seebeck_coefficient_with_scattering_by_density_of_states_microvolt_per_K": {"300 K": [-229, -73, -8, null], "600 K": [-315, -134, -20, null], "900 K": [-367, -177, -34, null]}, "seebeck_coefficient_by_axis_microvolt_per_K": {"best conducting": {"300 K": [-281, -112, -31, null], "600 K": [-373, -187, -63, null], "900 K": [-431, -240, -93, null]}, "second": {"300 K": [-280, -112, -30, null], "600 K": [-371, -185, -59, null], "900 K": [-428, -236, -87, null]}, "third": {"300 K": [-280, -112, -29, null], "600 K": [-371, -185, -58, null], "900 K": [-427, -236, -85, null]}}, "conductivity_over_relaxation_time_1e18_per_ohm_m_s": {"300 K": [0.14, 1.3, 10, null], "600 K": [0.13, 1.3, 9.7, null], "900 K": [0.12, 1.2, 9.3, null]}, "conductivity_over_relaxation_time_by_axis_1e18_per_ohm_m_s": {"best conducting": {"300 K": [0.16, 1.5, 11, null], "600 K": [0.14, 1.4, 11, null], "900 K": [0.13, 1.3, 11, null]}, "second": {"300 K": [0.14, 1.3, 9.4, null], "600 K": [0.12, 1.2, 9.1, null], "900 K": [0.11, 1.1, 8.7, null]}, "third": {"300 K": [0.14, 1.3, 9.4, null], "600 K": [0.12, 1.2, 9.1, null], "900 K": [0.11, 1.1, 8.6, null]}}, "undoped_seebeck_coefficient_microvolt_per_K": {"900 K": -713}, "undoped_seebeck_coefficient_with_scattering_by_density_of_states_microvolt_per_K": {"900 K": -924}, "undoped_seebeck_coefficient_by_axis_microvolt_per_K": {"best conducting": {"900 K": -633}, "second": {"900 K": -710}, "third": {"900 K": -819}}, "undoped_conductivity_over_relaxation_time_1e18_per_ohm_m_s": {"900 K": 0.00019}, "undoped_conductivity_over_relaxation_time_by_axis_1e18_per_ohm_m_s": {"best conducting": {"900 K": 0.00022}, "second": {"900 K": 0.00018}, "third": {"900 K": 0.00017}}, "undoped_carriers_of_each_sign_per_cm3": {"900 K": 1400000000000000.0}, "fermi_level_above_the_conduction_band_bottom_eV": {"300 K": [-0.01, 0.08, 0.34, null], "600 K": [-0.09, 0.05, 0.33, null], "900 K": [-0.19, 0.0, 0.31, null]}, "conductivity_mass_in_electron_masses": {"300 K": [0.2, 0.21, 0.28, null], "600 K": [0.22, 0.22, 0.29, null], "900 K": [0.23, 0.24, 0.3, null]}, "seebeck_mass_in_electron_masses": {"300 K": [0.19, 0.19, 0.22, null], "600 K": [0.19, 0.2, 0.22, null], "900 K": [0.2, 0.2, 0.23, null]}, "highest_power_factor_over_relaxation_time_1e10_W_per_m_K2_s": {"300 K": 1.7, "600 K": 4.6, "900 K": 8.2}, "doping_at_that_power_factor_per_cm3": {"300 K": 7e+18, "600 K": 2e+19, "900 K": 4e+19}, "seebeck_coefficient_at_that_power_factor_microvolt_per_K": {"300 K": -136, "600 K": -138, "900 K": -141}, "gap_of_these_bands_eV": 1.68}, "structure": {"cell": {"a": 7.337, "b": 12.709, "c": 7.361, "beta": 109.6}, "sites": [["Mg", "4a", 0, 0.0821, 0], ["Mg", "4a", 0.0043, 0.2491, 0.5003], ["Hg", "4a", 0.0036, 0.4137, -0.0001], ["Se", "4a", 0.3707, 0.0876, 0.116], ["Se", "4a", 0.3745, 0.2571, 0.6309], ["Se", "4a", 0.3896, 0.4161, 0.1309]], "relaxed_in": "r²SCAN+rVV10", "starting_structure": "a calculated one from the Alexandria database"}, "ground_state": {"method": "r²SCAN+rVV10", "program": "dft", "energy_above_hull_meV_per_atom": 33, "magnetic_order": "none"}, "notes_on_the_results": {"notes": ["The bands have a gap of 1.68 eV, against a gap of 1.77 eV without spin–orbit coupling.", "Within 0.3 eV of their bottom, the conduction bands have minima at Γ (one valley).", "The undoped values hang on the gap, and the coefficient above all on the assumption that electrons and holes have the same relaxation time. At 900 K they hold only for a perfect crystal, since a real one's defects can outnumber so few carriers. At 900 K the coefficient can be tens of μV/K off, since the sums count no state over 18 kT from the Fermi level. At 300 and 600 K the gap is too wide for the sums to give them.", "A null Seebeck coefficient at one doping is where the Fermi level would lie over 0.5 eV beyond the gap, which wasn't calculated."], "on_the_method": {"known_error": "In our only tests with gaps over 1 eV in r²SCAN, on three oxides and TiCoSb, whose gaps reach 2.2 eV, it fell short of all 14 measured coefficients, typically by a third."}}, "run_times": {"this_property": ["r²SCAN single point, 2 runs (12 atoms): 9 s (3×3×3 k-mesh) and 46 s (5×5×5 k-mesh) on 4 vCPUs.", "r²SCAN single point with band energies, 2 runs (12 atoms, 3×3×3 k-mesh): 12 s (bands at 13 k-points) and 52 s (bands at 78 k-points) on 4 vCPUs.", "r²SCAN+SOC single point with band energies, 3 runs (12 atoms, 3×3×3 k-mesh): from 38 s (bands at 39 k-points) to 91 s (bands at 122 k-points) on 16 vCPUs (AMD EPYC), summing to 3.0 min.", "BoltzTraP2, band interpolation and Boltzmann transport (12 atoms, 16 bands, 193 irreducible k-points): 6 s on 4 vCPUs (AMD EPYC).", "BoltzTraP2, band interpolation and search for valleys (12 atoms, 16 bands, 193 irreducible k-points): 3 s on 4 vCPUs (AMD EPYC).", "Together these used 57 vCPU-minutes."]}}